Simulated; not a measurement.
{"formula": "Ni4GeSi", "space_group": "P4mm", "property": "band gap", "method": {"name": "HSE06, without phonons or spin–orbit coupling", "program": "dft", "known_error": "In our tests HSE06 closed several narrow gaps, of up to 0.3 eV, and an optical one of 0.75 eV. A zero can also be false where the real crystal has a lower symmetry."}, "structure": {"cell": {"a": 3.444, "c": 5.905}, "sites": [["Ni", "1a", 0, 0, 0], ["Ni", "1b", 0.5, 0.5, 0.2869], ["Ni", "2c", 0.5, 0, 0.6596], ["Ge", "1a", 0, 0, 0.3866], ["Si", "1b", 0.5, 0.5, 0.9116]], "relaxed_in": "r²SCAN", "starting_structure": "a calculated one from the Open Quantum Materials Database"}, "values": {"band_gap_eV": 0.0}, "ground_state": {"method": "r²SCAN", "program": "dft", "energy_above_hull_meV_per_atom": 56, "band_gap_eV": 0.0, "magnetic_order": "none"}, "notes_on_the_results": {"notes": ["The remaining notes are on the crystal's structure and ground state.", "Another structure of this formula, one from Alexandria in space group Pnma, lies 45 meV per atom below the crystal."]}, "run_times": {"this_property": ["HSE06 single point with band energies (6 atoms, 216 k-points, bands at 5 k-points): 23 s on 16 vCPUs (Intel Xeon)."]}}